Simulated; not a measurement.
{"formula": "Tl3Bi2ScS6", "space_group": "C2/m", "property": "relaxed structure and formation energy", "method": {"name": "r²SCAN+rVV10", "program": "dft"}, "notes": ["A learned potential took the relaxation's first steps, and DFT finished it. No distortion of lower symmetry was looked for, except any that an order of spins or orbitals brings, so the crystal may be unstable against one.", "The values with spin–orbit coupling rest on a further run, with no atom moved. All the others leave it out. In our tests on four compounds of Pb, formation energies lay 0.12 eV per atom below measured enthalpies on average without the coupling, and 0.03 below with it.", "The hull is built from a list of measured and predicted phases of these elements, in the same method. Most of those were relaxed by a learned potential and then loosely by DFT, which in a few left the potential's cell as it was.", "In our tests the cohesive energies of 22 transition metals missed by 0.4 eV per atom on average, and a compound carries its elements' errors in proportion.", "Without spin–orbit coupling, which lowers free atoms of Tl, Pb, Bi and Po, the cohesive energy is too high.", "A label such as Tl1 counts that element's sites, in the structure's order.", "Our list of phases has no other structure of this formula, so none was compared.", "Without spin–orbit coupling, the gap in r²SCAN+rVV10 of a compound of Pb, Bi or Po can be far wider than the real one, as it is in PbTe and Bi₂Te₃.", "With spin–orbit coupling a gap in r²SCAN+rVV10 is usually too narrow, so it needn't be nearer the real one than the gap without."], "values": {"formation_energy_eV_per_atom": -0.866, "energy_above_hull_meV_per_atom": 4, "cohesive_energy_eV_per_atom": 3.77, "band_gap_eV": 1.05, "gap_is_direct": false, "least_direct_gap_eV": 1.51, "density_g_per_cm3": 6.89, "volume_Å3_per_atom": 25.49, "magnetic_order": "none", "formation_energy_with_spin_orbit_eV_per_atom": -0.772, "band_gap_with_spin_orbit_eV": 0.75, "least_direct_gap_with_spin_orbit_eV": 1.16, "dimensions_of_bonding": 3, "is_polar": false, "nearest_neighbours_Å": {"Sc–S": 2.62, "Bi–S": 2.81, "Tl–S": 3.14}, "neighbours": {"Tl1": "6 S (4 at 3.14 and 2 at 3.27 Å) [TlS₆ octahedron, angles 73 to 107°]", "Tl2": "6 S (4 at 3.14 and 2 at 3.27 Å) [TlS₆ octahedron, angles 73 to 104°]", "Bi": "6 S (4 at 2.81 and 2 at 2.83 Å) [BiS₆ octahedron, angles 82 to 95°]", "Sc": "6 S (4 at 2.62 and 2 at 2.64 Å) [ScS₆ octahedron]", "S1": "1 Sc at 2.64 Å, 2 Bi at 2.83 Å and 3 Tl (2 at 3.14 and 1 at 3.27 Å)", "S2": "1 Sc at 2.62 Å, 2 Bi at 2.81 Å and 3 Tl (2 at 3.14 and 1 at 3.27 Å)"}, "shortest_distances_of_other_pairs_Å": {"Tl–Tl": 3.95, "Bi–Bi": 3.99, "Bi–Sc": 3.99}, "lowest_mixture_of_other_formulas": [{"formula": "TlBiS2", "space_group": "R-3m", "share_of_atoms": 0.667, "formation_energy_eV_per_atom": -0.502, "structure_is_from": "the Materials Project"}, {"formula": "TlScS2", "space_group": "P6_3/mmc", "share_of_atoms": 0.333, "formation_energy_eV_per_atom": -1.608, "structure_is_from": "the Materials Project"}], "energy_above_that_mixture_meV_per_atom": 4}, "structure": {"cell": {"a": 6.933, "b": 11.977, "c": 7.717, "beta": 107.32}, "sites": [["Tl", "2a", 0, 0, 0], ["Tl", "4g", 0, 0.3299, 0], ["Bi", "4h", 0, 0.1666, 0.5], ["Sc", "2d", 0, 0.5, 0.5], ["S", "4i", 0.2568, 0, 0.7062], ["S", "8j", 0.2227, 0.3439, 0.7012]], "relaxed_in": "r²SCAN+rVV10", "before_relaxation": {"source": "a calculated one from the Alexandria database", "space_group": "C2/m", "cell": {"a": 7.015, "b": 12.127, "c": 7.794, "beta": 107.38}, "sites": [["Tl", "2a", 0, 0, 0], ["Tl", "4g", 0, 0.3307, 0], ["Bi", "4h", 0, 0.1666, 0.5], ["Sc", "2d", 0, 0.5, 0.5], ["S", "4i", 0.2561, 0, 0.7033], ["S", "8j", 0.2221, 0.3441, 0.6994]]}}, "notes_on_the_results": {"notes": ["Through its 6 S, each Tl shares edges with 6 Tl, 4 Bi and 2 Sc, and corners with 4 Bi and 2 Sc. Through its 6 S, Bi shares edges with 6 Tl, 3 Bi and 3 Sc, and corners with 6 Tl. Through its 6 S, Sc shares edges with 6 Tl and 6 Bi, and corners with 6 Tl.", "The formation energy is relative to hcp Tl, rhombohedral Bi, hcp Sc (ferromagnetic in r²SCAN+rVV10, unlike the real metal; the moments lower that metal by about 40 meV per Sc atom) and orthorhombic S₈.", "No moments survive from a start with parallel spins.", "The band gap is indirect, from the zone-boundary point k = (0, 0, 0.5) to the zone-boundary point k = (0.5, 0.5, −0.5). The least direct gap lies at the zone-boundary point k = (0, 1, 0). Here k is in the reciprocal axes of the conventional cell."], "on_the_method": {"known_error": "On compounds with a large volume per atom in our tests, it missed measured formation enthalpies by 0.06 eV per atom and volumes by 1.7% on average. Its competing phases and elements may have used any of our builds. Put on one zero, their energies agreed within 0.13 meV per atom in nine of ten, but about one magnetic run in fifty ended in another state."}}, "run_times": {"relaxation_and_ground_state": ["The learned potential PET-MAD, first guess at the structure, which DFT may not use (12 atoms): 12 s on 4 vCPUs (AMD EPYC).", "r²SCAN+rVV10 single point, 2 runs (12 atoms): 6 s (3×3×3 k-mesh) and 21 s (30 k-points, spin-polarised) on 4 vCPUs (Intel Xeon).", "r²SCAN+rVV10 relaxation, 2 runs (12 atoms): 10 s (160 k-points, 5 steps) and 13 s (30 k-points, 6 steps) on 16 vCPUs.", "r²SCAN+rVV10 single point with band energies (12 atoms, 32 k-points, bands at 76 k-points): 6 s on 16 vCPUs (AMD EPYC).", "r²SCAN+rVV10 single point with band energies, 2 runs (12 atoms, 32 k-points): 20 s (bands at 10 k-points) and 25 s (bands at 28 k-points) on 4 vCPUs (Intel Xeon).", "r²SCAN+rVV10+SOC single point with band energies, 2 runs (12 atoms, 3×3×3 k-mesh): 10 s (bands at 10 k-points) and 11 s (with a search for the band edges over many further k-points) on 16 vCPUs.", "Together these used 19 vCPU-minutes."]}}